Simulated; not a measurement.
{"formula": "LaMnPoO6", "space_group": "C2/c", "property": "orbital make-up of the electronic states", "method": {"name": "r²SCAN+U (U = 1.7 eV on Mn), with Löwdin's projections of the states", "program": "our DFT code", "known_error": "In our tests on eleven compounds of Cr to Ni, VASP's U, which acts on other orbitals than our DFT code's, gave the d states 1 to 9 points more of the valence edge, in one made the lowest empty state another band's, and moved the d states' centre up by up to 0.4 eV and the anion's p down by up to 0.6 in the five where those were compared, while another choice of orbitals often changes a share by 10 to 60% of itself."}, "notes": ["Our DFT code projects the states on free atoms' orbitals, made orthogonal by Löwdin's method, and our own script averages over energy, so counts and shares are approximate.", "A shell's centre is the mean energy of the middle 80% of its filled states, over all its element's atoms, and its marks are the means around their 10% and 90% points. Its count includes its share of the bonds, so a formally empty shell has one too.", "What a shell has below the lowest energy that is counted, as in the 2s bands of N, O and F, is left out, so its count can be short.", "Energies are from the valence-band top, and states are counted down to −12 eV. A shell may have gaps between its marks, so its centre is a mean and needn't be a level. Weight in a distant band can pull a mark far out, and the centre too.", "The U lowers the filled states of the shell that it acts on and raises the empty ones, so these figures depend on its size.", "The shares of the highest filled and the lowest empty state are means over any states that are degenerate with them. Those within 0.3 eV can differ, since a flatter band nearby can outweigh that state.", "The rest of the states lies in shells that aren't named, such as most elements' outer s, or in no orbital, as between the atoms. At the lowest empty state it is so large that the named shells are a poor description. Most metals' empty p shells aren't projected on, so their neighbours' counts and shares take in part of that weight.", "The d shell of La is wide enough to take in part of the neighbours' states, so its weight in the filled states can be too high.", "The f shell of La is empty in the free atom, so its count is mixed in from other states, and its weight in the filled states depends much on the projection.", "These states are calculated without spin–orbit coupling, which would split Po 6p.", "The remaining notes are on the crystal's structure and ground state.", "Nearly all the compounds of Po from which the hull is built are copies of like elements' compounds, so a missing competing phase is likelier than usual.", "In our tests on oxides, the gap in r²SCAN with a U missed measured ones by 0.5 eV on average, and was about as often too wide as too narrow.", "r²SCAN+U can choose the wrong magnetic order, or give one to a crystal that really has none.", "With a U, an order of the d orbitals can distort a crystal far more than it really does."], "caution": "The crystal's structure or ground state is in some doubt; see the notes after the results.", "values": {"filled_shells": {"La 5d": {"electrons_per_atom": 1.0, "centre_eV": -3.81, "lower_mark_eV": -6.2, "upper_mark_eV": -2.1}, "La 4f": {"electrons_per_atom": 0.2, "centre_eV": -2.76, "lower_mark_eV": -5.2, "upper_mark_eV": -1.5}, "Mn 3d": {"electrons_per_atom": 4.9, "centre_eV": -3.81, "lower_mark_eV": -6.0, "upper_mark_eV": -1.1}, "Po 6p": {"electrons_per_atom": 1.3, "centre_eV": -5.84, "lower_mark_eV": -6.4, "upper_mark_eV": -3.9}, "O 2p": {"electrons_per_atom": 4.9, "centre_eV": -3.27, "lower_mark_eV": -5.8, "upper_mark_eV": -1.8}}, "shares_within_0.3_eV_of_the_valence_band_top_percent": {"O 2p": 53, "Mn 3d": 39, "La 5d": 2, "La 4f": 1, "Po 6p": 1, "the rest": 4}, "shares_within_0.3_eV_of_the_conduction_band_bottom_percent": {"O 2p": 58, "Mn 3d": 6, "La 5d": 5, "La 4f": 2, "the rest": 29}, "shares_of_the_highest_filled_state_percent": {"O 2p": 57, "Mn 3d": 37, "La 4f": 2, "the rest": 4}, "shares_of_the_lowest_empty_state_percent": {"O 2p": 54, "Mn 3d": 5, "La 5d": 1, "the rest": 40}}, "structure": {"cell": {"a": 5.476, "b": 9.006, "c": 10.475, "beta": 91.78}, "sites": [["La", "4a", 0, 0, 0], ["Mn", "4e", 0, 0.3268, 0.25], ["Po", "4e", 0, 0.6648, 0.25], ["O", "8f", 0.1313, 0.4863, 0.3553], ["O", "8f", 0.1721, 0.1911, 0.8672], ["O", "8f", 0.1807, 0.1787, 0.3509]], "relaxed_in": "r²SCAN+U (U = 1.7 eV on Mn)", "starting_structure": "a guess, made by putting other elements into another crystal's structure, with its cell estimated from like compounds, by learned potentials and a fit to DFT's volumes"}, "ground_state": {"method": "r²SCAN+U", "program": "our DFT code", "energy_above_hull_meV_per_atom": 101, "magnetic_order": "antiferromagnetic"}, "notes_on_the_results": {"notes": ["The remaining notes are on the crystal's structure and ground state.", "The crystal's relaxation began in space group P-31c with 18 atoms in the primitive cell, and didn't keep that symmetry.", "The electrons with a U may settle in several states, and this is the lowest that a search found in this cell.", "The ground state's band edges weren't searched for again with spin–orbit coupling, so its gap with that may be too wide."]}, "run_times": {"this_property": ["Our DFT code, r²SCAN+U single point with density of states (36 atoms, 72 k-points, 360-point k-mesh for the density of states, spin-polarised): 3.5 min on 16 vCPUs (Intel Xeon)."]}}